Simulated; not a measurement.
{"material": "amorphous Si₅₇Hf₂₉Pb₁₄ oxide", "family": "optical oxide films and glasses", "design": {"base": "Si", "second": "Hf", "second_percent": 29, "third": "Pb", "third_percent": 14, "fourth": null, "fourth_percent": 0}, "nominal_atomic_percent": {"Hf": 10.14, "O": 65.03, "Pb": 4.9, "Si": 19.93}, "method": "The learned potential PET-MAD-S 1.6 cooled 6 melts of about 100 atoms (starting temperature 4300 to 4500 K) at 94 to 98 K/ps, with its pressure corrected to DFT's, to 45% of their starting temperature, and then to 300 K in a few ps. r²SCAN+rVV10 then relaxed each glass's atoms and volume at 0 K. Springs kept the hot anions from pairing. So fast a quench leaves more disorder than a real glass has, and the composition may really crystallise or unmix. VASP then calculated the cells in r²SCAN+rVV10 at one k-point, without spin. A cell counts as relaxed if no force is over 0.15 eV/Å. A learned potential proposes how the ions follow a strain or a field, and directions in which it slides are pinned. That can leave one cell's modulus a fifth too high. The moduli are Voigt's averages, an upper bound. Neighbours are counted within 1.32 times the cation's usual distance to its three nearest anions, and their means are over the cations. The mean bond length averages each kind of bond's median. The formation energy is from the elements' crystals and molecules, whose runs had their own cutoff and k-meshes, with no correction. The electrons' responses are plain r²SCAN's. The spectrum is of independent electrons on a finer mesh, with the empty bands raised by HSE06's shift. Tauc's line is fitted where α is 30,000 to 200,000 per cm, and no gap is given where it ends well below the cells' lowest transitions. The index is at 633 nm, from ε∞ in a finite field, with that spectrum's dispersion.", "check_against_measurements": {"summary": "Against measurements on dense films and bulk glasses of oxides and oxynitrides, this method's mean error, and its root-mean-square error in a change, were: density 1% low and 5% (45 cases); Young's modulus 18% low and 21% (29 cases); index 1% high and 3% (34 cases); dielectric constant κ 3% low and 37% (76 cases); Tauc gap 13% low and 23% (31 cases, and 1 with no value). Over amorphous materials of all sorts, they were 1% high and 2% for 50 bond lengths, and 1% high and 13% for 53 coordination numbers. No formation energy or thermal conductivity was compared.", "properties": {"density": {"bar": "met", "least_change_taken_as_resolved": "12%"}, "Young's modulus": {"bar": "missed, with an error in a change of 21% (23% among films), against a bar of 11% and 64% for predicting no change", "least_change_taken_as_resolved": "26%"}, "refractive index": {"bar": "missed, with an error in a change of 4.1% among films, against a bar of 3.5% and 19% for predicting no change", "least_change_taken_as_resolved": "7%"}, "dielectric constant κ": {"bar": "missed, with an error in a change of 37% (45% among films), against a bar of 15% and 90% for predicting no change", "least_change_taken_as_resolved": "57%"}, "Tauc gap": {"bar": "missed, with an error in a change of 23%, against a bar of 9% and 39% for predicting no change", "least_change_taken_as_resolved": "26%"}, "mean bond length": {"bar": "missed, with an error in a change of 2.7% among films, against a bar of 2% and 22% for predicting no change", "least_change_taken_as_resolved": "4%"}, "mean coordination number": {"bar": "missed, with an error in a change of 13% (15% among films), against a bar of 10% and 69% for predicting no change", "least_change_taken_as_resolved": "17%"}}}, "density_g_per_cm3": {"mean": 5.061, "standard_error": 0.076, "cells": 6}, "youngs_modulus_gpa": {"mean": 74.208, "standard_error": 3.419, "cells": 6}, "refractive_index": {"mean": 1.758, "standard_error": 0.013, "cells": 4}, "static_dielectric_constant": {"mean": 8.687, "standard_error": 0.256, "cells": 4}, "tauc_gap_ev": {"mean": 5.07, "standard_error": 0.104, "cells": 4}, "mean_coordination": {"mean": 4.768, "standard_error": 0.047, "cells": 6}, "mean_bond_length_angstrom": {"mean": 1.946, "standard_error": 0.008, "cells": 6}, "formation_energy_ev_per_atom": {"mean": -3.023, "standard_error": 0.006, "cells": 6}, "reuss_lower_bound_on_youngs_modulus_gpa": 68.09, "neighbours": {"Hf": {"O": {"number": 5.869, "median_distance_angstrom": 2.072}}, "O": {"Hf": {"number": 0.913, "median_distance_angstrom": 2.072}, "Pb": {"number": 0.426, "median_distance_angstrom": 2.597}, "Si": {"number": 1.227, "median_distance_angstrom": 1.626}}, "Pb": {"O": {"number": 5.567, "median_distance_angstrom": 2.597}}, "Si": {"O": {"number": 4.008, "median_distance_angstrom": 1.626}}}, "spectrum": {"note": "Near and below the gap it includes the defect states that so fast a quench leaves.", "photon_energy_ev": [4.1, 4.6, 5.1, 5.6, 6.1, 6.6, 7.1, 7.6, 8.1], "epsilon_2": [0.0, 0.0, 0.03, 0.194, 0.608, 1.154, 1.819, 2.588, 3.073]}, "notes_on_the_results": {"remarks": ["HSE06's highest filled and lowest empty levels at Γ, which may be a defect's, lie 4.98, 5.09, 4.87, 5.22 eV apart in the cells. It puts the six levels on each side of the gap 1.01 eV further apart, on average, than r²SCAN does.", "Tauc's line is fitted to the cells' mean r²SCAN spectrum of independent electrons, raised by that much, where α is 30,000 to 200,000 cm⁻¹. α first reaches 10,000 cm⁻¹ at 5.35 eV and 100,000 cm⁻¹ at 6.15 eV.", "The cells' own indices are 1.748, 1.727, 1.771, 1.787, and those cells' mean density is 5.074 g/cm³."]}, "run_times": ["melt and quench on the learned potential PET-MAD-S 1.6 (with VASP's single points, to correct its pressure), 6 runs (100 to 103 atoms): 6,808 to 7,709 s each on 4 vCPUs (AMD EPYC).", "r²SCAN+rVV10 relaxation in VASP, 6 runs (100 to 103 atoms): 456 to 1,922 s each on 16 vCPUs (AMD EPYC, Intel Xeon).", "r²SCAN response to a field in VASP, 4 runs (100 atoms): 865 to 1,629 s each on 16 vCPUs (AMD EPYC, Intel Xeon).", "r²SCAN+rVV10 force constants in VASP, 4 runs (100 atoms): 416 to 871 s each on 16 vCPUs (AMD EPYC, Intel Xeon).", "r²SCAN+rVV10 elastic constants in VASP, 6 runs (100 to 103 atoms): 743 to 2,117 s each on 16 vCPUs (AMD EPYC, Intel Xeon).", "HSE06 levels in VASP, 4 runs (100 atoms): 237 to 289 s each on 16 vCPUs (AMD EPYC).", "r²SCAN optical spectrum in VASP, 4 runs (100 atoms): 438 to 842 s each on 16 vCPUs (AMD EPYC, Intel Xeon).", "r²SCAN response to a field in VASP (again, by damped steps, as the Born charges had missed their sum rule), 2 runs (100 atoms): 1,387 to 2,604 s each on 16 vCPUs (AMD EPYC, Intel Xeon)."]}